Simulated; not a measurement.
{"formula": "Hf3GeO8", "space_group": "P-43m", "property": "point defect", "of": {"defect": "Al on Hf's site"}, "method": {"name": "HSE06 supercell at one k-point, with the atoms held where r²SCAN left them after a search in PBEsol, and corrected for its size", "program": "VASP 6.6.1, with our DFT code for the band gap and the permittivities, and pydefect 0.10.1 for the correction", "known_error": "Only two deep acceptors' levels were checked, which were 0.06 and 0.13 eV deeper than measured; it binds localised holes less deeply than our study in r²SCAN, by up to 2 eV in the widest gaps."}, "notes": ["Charges from +1 to −1 were calculated, in a supercell of 96 atoms whose images lie 10.1 Å apart. There, at one mean-value k-point, away from Γ, VASP relaxed nine defect structures with PBEsol, and then, with r²SCAN, the best at each charge that the defect held. A relaxation stops, often at its first step in the second functional, once it is predicted to gain under 4 meV more in the first or 8 meV in the second, and that gain is counted. One that runs out of steps may have up to 50 meV left. The size correction (after Kumagai and Oba) uses a static permittivity of 19.7.", "VASP then ran HSE06 on four of the defect's structures and on the perfect cell, with the atoms held. Those are the states that were stable in r²SCAN or might become so, and the hybrid hasn't tested any other charge. The valence-band top is the perfect cell's highest level, moved by r²SCAN's step from its k-point to the true top, and the gap of 6.1 eV is HSE06's by our DFT code. These values leave out spin–orbit coupling, which hardly changes the ground state's gap.", "This Al has no valence electron left to give once the defect's charge is −1, so at +1 the further holes are on the host's atoms. Only the nearest neighbours are listed, so longer bonds may be left out.", "The remaining notes are on the crystal's structure and ground state.", "The gap in r²SCAN is typically 20 to 30% too narrow, by our tests."], "caution": "Some of these results are doubtful; see the notes after them.", "values": {"host_band_gap_eV": 6.1, "stable_charges": [1, -1], "transition_levels": [{"charges": "+1/-1", "above_valence_band_eV": 1.35, "below_conduction_band_eV": 4.75}]}, "structure": {"cell": {"a": 5.036}, "sites": [["Hf", "3c", 0, 0.5, 0.5], ["Ge", "1a", 0, 0, 0], ["O", "4e", 0.2043, 0.2043, 0.2043], ["O", "4e", 0.6997, 0.6997, 0.6997]], "relaxed_in": "r²SCAN", "starting_structure": "a calculated one from the Alexandria database"}, "ground_state": {"method": "r²SCAN", "program": "our DFT code", "energy_above_hull_meV_per_atom": 13, "magnetic_order": "none"}, "notes_on_the_results": {"notes": ["As the Fermi level rises through the gap, the defect's charge goes from +1 to −1. (+1/−1) lies 1.35 eV above the valence-band top and 4.75 eV below the conduction-band bottom. It takes more than one electron at once (negative U), and there the charge 0 lies 0.25 eV higher.", "Counting from the valence-band top, the study from r²SCAN's energies, in the same gap, has (+1/0) unsettled at 1.11 eV; (0/−1) at 1.34 eV. That study's energy at a charge of 0 isn't plain r²SCAN's, whose self-interaction tends to spread a carrier. The trapped hole's energy is taken from its orbital, as calculated in the same structure without that carrier.", "At a charge of −1, it has 6 O at 1.89 to 2.51 Å, where Hf had 8 O at 2.08 to 2.34 Å (of which 2 O are now 2.61 Å away). At a charge of +1, it has 6 O at 1.78 to 2.14 Å, where Hf had 8 O at 2.08 to 2.34 Å (of which 2 O are now 2.96 Å away), and lies 0.4 Å off the site, and two O have formed a bond of 1.53 Å.", "At a charge of +1, HSE06 leaves a force of 0.8 eV/Å, net of any in the perfect cell, on an atom, so that state might gain up to some tenths of an eV by relaxing. With self-interaction taken out, the study in r²SCAN traps a hole 1.34 eV from the valence-band top, at a charge of 0. Methods can differ by half an eV or more on such a carrier, even on one structure.", "HSE06 often makes so wide a gap too narrow, by a few tenths of an eV or, in the widest, by over 2 eV, so levels may lie further from one edge or both than is given, and one just inside the true gap may be missed.", "Another form of this crystal is 1 meV per atom lower, so this one may be unstable to a distortion that this supercell can't hold."]}, "run_times": {"this_property": ["Our DFT code, r²SCAN single point (12 atoms, 5×5×5 k-mesh): 7 s on 4 vCPUs (AMD EPYC).", "Our DFT code, HSE06 single point with band energies (12 atoms, 54 k-points, bands at 1 k-point): 20 s on 16 vCPUs (AMD EPYC).", "Our DFT code, r²SCAN single point with band energies (12 atoms, 128 k-points, bands at 4 k-points): 7 s on 4 vCPUs (AMD EPYC).", "Our DFT code, r²SCAN DFPT Γ-point phonons, permittivity and Born charges with their ground state (12 atoms, 5×5×5 k-mesh, further k-points of its own for the field's response): 22 s on 16 vCPUs (AMD EPYC).", "pydefect, finite-size charge corrections, 18 runs: 2 to 5 s each on 4 vCPUs, summing to 60 s.", "Its runs, timed or not, include those on the perfect crystal, and the semilocal search for the defect's structures."]}}